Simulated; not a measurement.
{"formula": "Ba9Bi3N2", "space_group": "P-3m1", "property": "electric field gradients and quadrupole couplings", "method": {"name": "r²SCAN+rVV10", "program": "dft", "known_error": "In our tests on 74 crystals, none a known magnet or with a U, 83 quadrupole couplings lay typically 10% from the measured ones, but small ones can be far off, and in four salts with nearly degenerate d orbitals Fe's Mössbauer splittings were mostly 1.6 to 3 times too large."}, "notes": ["The gradients are for atoms at rest. Vzz is the tensor's principal value of largest size. A coupling is the size of eQVzz/h, for the isotope's tabulated quadrupole moment Q (Stone, IAEA, INDC(NDS)-0833, 2021, and for Bi arXiv:2503.19488). A site's number counts its element's sites in the structure's order. The gradients are calculated with harder PAW data than usual, which can change the gradients at elements other than Bi by about a tenth.", "Spin–orbit coupling is left out, which can move the gradients at and beside Bi. In our tests it moved some heavy elements' by next to nothing, and Bi's in Bi₂Se₃ by over half.", "The gradients are those of the magnetic state, whose order, uneven filling of the orbitals or slight distortion can give a site a gradient or an asymmetry that the structure's symmetry forbids. Where it makes a site's atoms differ, the largest is given. An NQR line leaves out the hyperfine field of that order, which would split it.", "The remaining notes are on the crystal's structure and ground state.", "r²SCAN+rVV10 can give a metal moments that are too large, or that the real one lacks, and can choose the wrong order."], "caution": "Some of these results are doubtful; see the notes after them.", "values": {"sites": {"Ba1": {"Vzz_1e21_V_per_m2": -22.5, "asymmetry": 0.0, "isotope": "137Ba", "quadrupole_coupling_size_MHz": 128, "highest_NQR_line_MHz": 64.2}, "Ba2": {"Vzz_1e21_V_per_m2": -9.05, "asymmetry": 0.04, "isotope": "137Ba", "quadrupole_coupling_size_MHz": 51.6, "highest_NQR_line_MHz": 25.8}, "Bi1": {"Vzz_1e21_V_per_m2": 0.77, "asymmetry": 0.0, "Vzz_axis": "along c", "isotope": "209Bi", "quadrupole_coupling_size_MHz": 7.82, "highest_NQR_line_MHz": 1.3}, "Bi2": {"Vzz_1e21_V_per_m2": 0.35, "asymmetry": 0.0, "Vzz_axis": "along c", "isotope": "209Bi", "quadrupole_coupling_size_MHz": 3.61, "highest_NQR_line_MHz": 0.602}, "N": {"Vzz_1e21_V_per_m2": 0.32, "asymmetry": 0.0, "isotope": "14N", "quadrupole_coupling_size_MHz": 0.158, "highest_NQR_line_MHz": 0.119}}}, "structure": {"cell": {"a": 7.779, "c": 9.558}, "sites": [["Ba", "3e", 0.5, 0, 0], ["Ba", "6i", 0.1722, 0.8278, 0.3241], ["Bi", "1a", 0, 0, 0], ["Bi", "2d", "1/3", "2/3", 0.6662], ["N", "2d", "1/3", "2/3", 0.181]], "relaxed_in": "r²SCAN+rVV10", "starting_structure": "a calculated one from the Alexandria database"}, "ground_state": {"method": "r²SCAN+rVV10", "program": "dft", "energy_above_hull_meV_per_atom": 57, "magnetic_order": "ferromagnetic"}, "notes_on_the_results": {"notes": ["At Bi1, a coarser mesh of k-points changes the gradient by 6%.", "By Löwdin's projections, Bi1's p orbital along the axis of Vzz holds 1.28 electrons, and the two across it 1.27 each on average; Bi2's p orbital along the axis of Vzz holds 1.27 electrons, and the two across it 1.28 each on average. These counts move charge from anions to cations, so they compare only between sites with like neighbours, and to about 0.03 electron. In our tests an imbalance of under 0.2 electron followed the gradient poorly.", "At Ba1, Ba2 and N, a coarser mesh of k-points may change the gradient by up to a quarter, or by 0.04 × 10²¹ V/m² where it is small."]}, "run_times": {"this_property": ["r²SCAN+rVV10 single point with electric field gradients, 2 runs (14 atoms, spin-polarised, 800 eV cutoff): 2.1 min (243 k-points) and 2.6 min (448 k-points) on 16 vCPUs (AMD EPYC).", "r²SCAN+rVV10 single point (14 atoms, 243 k-points, spin-polarised): 49 s on 16 vCPUs (AMD EPYC).", "Together these used 89 vCPU-minutes."]}}